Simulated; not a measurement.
{"film": "amorphous In–Ta oxide (In:Ta = 5:1)", "defect": "an oxygen vacancy", "series": "Oxygen vacancies in amorphous In–Ta oxide (In:Ta = 5:1), from site to site", "method": "Plane-wave PAW DFT in our DFT code, at the one k-point (¼, ¼, ¼) and at the film's own fixed lattice. r²SCAN found the structures, with the middle of a smooth cutoff at 330 eV in the searches and then at 540 eV. HSE06, DD-PBE0 and HISS are single points at those structures, at 510 eV. DD-PBE0 has 1/ε∞ = 0.243 of exact exchange, by the film's calculated ε∞, and HISS is a double range-separated hybrid. An even number of electrons was relaxed without spin, and then tested for a lower magnetic state in r²SCAN, but in the hybrids' single points only at saddles with a narrow gap, and where Ta has about a fifth or more of r²SCAN's highest filled level. \"HSE06, relaxed\" is no single point, but has each structure converged again in HSE06. At each charge DFT relaxed starting structures about the site, and for a full shell that stayed there a learned potential proposed more. The lowest form at the site was taken, which needn't be the lowest in the cell. Where hops were searched, it then settled, step by step, into any lower minimum that it reaches with its electrons kept, either over less than 0.2 eV or, if that minimum is no hop away, by a way no higher than its lowest hop. Values are for the settled form unless they say otherwise. No search was made for single electrons on one or two Ta ions, which r²SCAN may not hold. A vacancy lies at that O site of the perfect film which is left over when all O are matched to those by the least movement, so it can move while trapped electrons stay on some of the same metals. An ionised one often settles at another site, and its main level then includes that move. Annealing, which wasn't done, would let an ionised one find lower sites and the glass close up further about it, and so raise its levels. Where no other start held two electrons, some moved metals or an O by 1 to 3 Å to make room for them, and how fast such a form arises is unknown. A formation energy has the Fermi level at the conduction edge, counts O from ½O₂ and H from ½H₂ at rest, and has Kumagai and Oba's correction for a charge's images. A level (q/q′) is the Fermi level at which those charges tie. Levels are counted from the same method's conduction edge in the perfect cell, with its atoms at rest, so a negative one is in the gap and a positive one in the band. That edge is at Γ, from a 2×2×2 mesh. Electrons that spread over more than a quarter of the atoms are the band's, and give no value. Atoms' shares and charges, lengths and harmonic wavenumbers are r²SCAN's. A free energy adds the ideal gas and three modes for each atom that comes or goes, and no other change in the film's vibrations or edges. To see whether the glass itself had relaxed, each full shell's form was undone, with any missing O put back in the best of up to 25 holes. A form one hop away wasn't, and may include such a gain. It's the end of one of the lowest few hops, and others may end lower. A metal counts as bonded to O and to H within 2.65 and 2.45 Å for In and 2.6 and 2.3 Å for Ta. A bond to O is broken or made if it passes that by 0.15 Å on both sides. Coordinates are in Å from the O, the vacant site, the H or the middle of two H.", "film's_making": "The film is modelled by 6 cubic and periodic cells of 160 atoms, with no surface and no hydrogen of their own. They're fully oxidised (In at +3, Ta at +5), so no cation dopes them, and they have no carriers. A learned potential cooled each from a melt, at 30 K/ps from 1,900 to 700 K, at no pressure. Its cations began mixed at random, and cells so small can't show whether they would separate. r²SCAN relaxed the cells to zero pressure, though a cube keeps a shear stress, mostly of 1 to 2 GPa, and aged them: it put a vacancy (neutral, and +2) or a proton at each O, or a hydride beside each metal atom, relaxed, undid that and relaxed again, and kept forms that were over 0.04 eV lower with no O–O or metal–metal bond. A wider search can still find lower ones. A sputtered or ALD film isn't made so, and its structure may differ.", "known_errors": "A random sample of defects was repeated, across some tens of amorphous oxides of In or Sn with various other cations. At the same structures, 34 r²SCAN levels differed in VASP by 0.03 eV, and 70 formation energies by 0.05 (root mean squares; 2 and 4% of the gap). From each method's conduction edge, 136 levels lay on average 0.53 eV higher in r²SCAN than in the RPA with G₀W₀'s edge, and 0.38 higher in HSE06 (20 and 14% of G₀W₀'s gap). DD-PBE0's and HISS's differed from the RPA's by 2 and 4% of it (root mean squares), though their gaps are 19 and 23% wider. None of those was a one-electron level, or that of a hydroxyl's own search. The following tests are of the same methods in amorphous In–Ga–Zn oxides, and not in this film. At 34 sites r²SCAN's search was repeated with twice the effort and another seed. Of their 60 forms, 49 kept their energy within 0.05 eV. Seven came out lower, by up to 0.4 eV (about 30% of r²SCAN's gap), and four higher, by up to 0.75. Forms in five compositions were relaxed again in cells eight times as large, in r²SCAN at the lower cutoff and with no new search. Some bare vacancies then gave their electrons to the band, and fell by 0.4 to 1.5 eV (30% of r²SCAN's gap or more), so the small cell can hold forms that a film wouldn't. They were all three neutral ones whose filled level lay within 0.3 eV of the conduction edge, three of 13 from there to 0.7, and seven of nine at +1 within 0.6, but none of 13 deeper forms. With electrons kept at the defect, 39 levels moved by 0.05 eV (root mean square; 4% of that gap), and 81 formation energies by 0.06, but 20 others, in which more than five atoms move over 0.5 Å, by 0.18 (15%). Where the ionised vacancy barely stays at its site, how far it settles depends on the search. ", "lab_check": "Nothing that this method gives for defects in this film has been checked against measurements. Against six measured amorphous oxides with Sn or Mg, HSE06's gaps were on average 31% too narrow, and HISS's and DD-PBE0's 12 and 15% off (root mean squares). What follows is of the same method in oxides of In, Ga and Zn alone. We found no measured thermodynamic level or formation energy of this defect in an amorphous film, so those and their trends with composition are unchecked. In crystalline ZnO, each method makes the vacancy deep, with no stable +1 charge, as is observed. Its filled level's depth there was 32% (1.0 eV) less than its absorption peak's energy in HSE06, which misses our bar of 0.8 eV, and 9 to 11% less in DD-PBE0 and HISS. With no bar set, 53 neutral vacancies' filled levels in amorphous InGaZnO₄ were compared with the mean optical depths of states in two sorts of transistor, which were put down to vacancies only by comparison with DFT. On average HSE06's were 17 and 31% too shallow, DD-PBE0's 36 and 13% too deep, and HISS's within 15%. HSE06's gap of amorphous InGaZnO₄ is 21% under measured ones, and DD-PBE0's and HISS's are 8 to 9% over.", "cell": {"atoms": "In50 Ta10 O100", "side_Å": 12.79, "film's_density_g/cm³": 7.25}, "site": "cell 1, site 69 (In2Ta), an O that was chosen at random, apart from its cell's others, but its defect then led to a lower form of the cell, in which it needn't be a typical one", "that_O_in_the_perfect_film": {"its_metals_(and_how_many_O_each_has)": "Ta at 2.01 Å (7 O), In at 2.09 Å (5 O), In at 2.12 Å (6 O)", "Bader_charge_e": -1.25, "electron's_potential_energy_over_the_mean_at_O_eV": 0.23, "atoms_within_3.5_Å_xyz": "O 0.00 0.00 0.00; Ta -1.34 -0.97 -1.15; In 0.16 -0.06 2.09; In 0.88 1.77 -0.75; O -0.76 0.79 -2.19; O -0.38 -2.44 -0.21; O -2.71 0.29 -0.42; O 2.74 0.65 -0.57; O -1.53 -1.32 2.14; O 2.10 -0.73 2.13; O 0.36 2.01 2.44; O -0.72 3.13 -0.37; O -0.53 -1.74 -2.73; In 3.12 -1.19 0.33"}, "cell's_gap_eV": {"r²SCAN": 1.84, "HSE06": 2.81, "DD-PBE0": 3.46, "HISS": 3.74, "HSE06, relaxed": 2.85}, "calculated_static_permittivity_in_the_correction": 18.8, "charges": [{"charge": "+2", "starting_structures": "28, of which 1 went to another place or bonding", "has_settled_at_another_O_site": {"its_metals_(and_how_many_O_each_has)": "In at 2.12 Å (6 O), Ta at 2.12 Å (7 O), In at 2.14 Å (6 O), In at 2.39 Å (6 O)", "Bader_charge_e": -1.28, "electron's_potential_energy_over_the_mean_at_O_eV": 0.2}, "from_the_chosen_site_Å": 2.45, "film's_change": {"furthest_move": "O by 2.18 Å", "move_over_0.5_Å": "5 O", "bonds_broken": "5 In–O", "bonds_made": "4 In–O"}, "atoms_within_3.5_Å_xyz": "O 0.30 -2.05 -0.42; O -1.06 0.53 -1.78; In 0.77 -0.51 -1.94; O 0.66 -0.74 1.96; In -1.62 1.44 0.65; Ta -0.71 -1.88 1.15; O 2.08 0.97 -0.49; O -1.93 -0.41 1.70; In 1.72 1.10 1.75; O -2.14 -1.67 -0.54; O -0.04 2.26 1.80; O -1.29 3.11 -0.51; O 2.55 -1.69 -1.51; Ta -2.98 -0.39 -1.75", "formation_energy_eV": {"r²SCAN": 2.74, "HSE06": 2.87, "DD-PBE0": 3.47, "HISS": 3.89, "HSE06, relaxed": 2.94}, "of_which_the_images'_correction_in_r²SCAN_eV": 0.25, "formation_energy_at_the_chosen_site,_before_it_settles_eV": {"r²SCAN": 2.81, "HSE06": 3.02, "DD-PBE0": 3.62, "HISS": 4.14, "HSE06, relaxed": 3.09}}, {"charge": "+1", "starting_structures": "5, of which 5 gave electrons to the conduction band", "no_form": "r²SCAN found none here, and the hybrids weren't tried."}, {"charge": "0", "starting_structures": "29, of which 5 gave electrons to the conduction band", "trapped_electrons": {"of_the_highest_filled_level": "In with 5 O has 18% (and gains 0.52 e), In with 4 O has 18% (and gains 0.50 e)", "closest_of_those_metals": "In–In at 2.88 Å, against 3.45 in the perfect film"}, "film's_change": {"furthest_move": "O by 0.37 Å", "bonds_broken": "1 In–O"}, "atoms_within_3.5_Å_xyz": "In 0.15 0.14 1.81; In 0.87 1.69 -0.51; O -0.23 -2.11 -0.25; O -0.68 0.53 -2.04; Ta -1.52 -1.19 -1.36; O -2.60 0.20 -0.41; O -1.48 -1.21 2.09; O 2.81 0.65 -0.50; O 2.03 -0.71 2.12; O -0.74 3.26 -0.43; O 0.32 2.21 2.55; In -2.22 2.05 -1.56; In 3.21 -1.18 0.42", "trapped_electrons'_Kohn–Sham_level_eV": {"r²SCAN": -0.34, "HSE06": -0.75, "DD-PBE0": -1.36, "HISS": -1.1, "HSE06, relaxed": -1.0}, "formation_energy_eV": {"r²SCAN": 3.34, "HSE06": 3.14, "DD-PBE0": 3.15, "HISS": 3.65, "HSE06, relaxed": 3.11}}], "level_(+2/0)_from_the_conduction_edge_eV": {"r²SCAN": 0.3, "HSE06": 0.13, "DD-PBE0": -0.16, "HISS": -0.12, "HSE06, relaxed": 0.09}, "stable_charge_at_the_conduction_edge,_before_any_hop": {"r²SCAN": "+2", "HSE06": "+2", "DD-PBE0": "0", "HISS": "0", "HSE06, relaxed": "+2"}, "those_methods_agree_on_it": false, "levels_with_every_charge_at_the_chosen_site_eV": {"(+2/0)": {"r²SCAN": 0.27, "HSE06": 0.06, "DD-PBE0": -0.24, "HISS": -0.25, "HSE06, relaxed": 0.01}}, "notes": ["Adding this defect and undoing it lowered the cell by 1.11 eV in r²SCAN, so the search began again from the lower cell, in which the chosen O may have moved, and all values are counted from that.", "At charge 0, r²SCAN's search found a way under 0.2 eV high on which it gives electrons to the conduction band."], "note_on_the_runs": "A run of rough relaxations has up to four, with the time of all and the steps of the longest.", "run_times": ["rough r²SCAN relaxations of a search, in our DFT code, 86 runs (159 to 160 atoms): 84 to 2,349 s each on 4 vCPUs (AMD EPYC, AMD EPYC 9755, Intel Xeon).", "relaxations with a learned potential, and not DFT, 5 runs (159 atoms): 4 to 12 s each on one shared H100.", "r²SCAN relaxation and single point, in our DFT code, 6 runs (159 to 160 atoms): 257 to 490 s each on 8 vCPUs (AMD EPYC, AMD EPYC 9755, Intel Xeon).", "single points in HSE06, DD-PBE0, HISS, with the search for lower states, in our DFT code, 4 runs (159 to 160 atoms): 44 to 66 s each on one H100.", "HSE06 relaxation and single point, in our DFT code, 4 runs (159 to 160 atoms): 22 to 26 s each on one H100.", "the molecule O₂ in each method, in our DFT code (2 atoms): 53 s on one H200.", "r²SCAN force constants by finite differences, in our DFT code (160 atoms): 433 s on 8 vCPUs (Intel Xeon).", "single points in r²SCAN, HSE06, DD-PBE0, HISS, with the search for lower states, in our DFT code (160 atoms): 153 s on one H100.", "single points in HSE06, with the search for lower states, in our DFT code (160 atoms): 45 s on one H100."]}